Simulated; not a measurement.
{"material": "amorphous SiO₂/largely crystalline HfO₂ with an oxide layer of 75% Ag and 25% C", "family": "dipole layers between amorphous silica and largely crystalline hafnia", "design": {"dopant": "C", "codopant": "Ag", "share": 75}, "added_cations_1e14_per_cm2": {"Ag": 5.44, "C": 1.81}, "method": "Learned potentials made this structure. NEP89 quenched the two films, and PET-MAD relaxed them, and then, with every mass set to 25 u, melted the middle of the stack at 5000 K, held it at 3200 K for 4.5 ps, cooled it to 1400 K in 9 ps and then to 100 K, and relaxed it. r²SCAN at 500 eV (PAW, Γ point, dipole correction) then relaxed it for up to 12 steps, towards 0.12 eV/Å. Atoms tagged 0 stayed where the potentials put them, and those tagged 2 moved as one body. The undoped stacks' and crystalline oxides' values were calculated beforehand in the DFT code, with the same PAW files. A threshold shift is the vacuum step of a blank, which is the same stack with a layer of HfO₂, less this stack's. In trials with C alone, no chain of bonds joined the silica to the hafnia in 12 of 16 cells. The shift of such a cell is that of two separate faces with the oxide between them, and not of a bonded gate stack. About half of the carbon was free CO₂.", "check_against_measurements": "This method missed its check: for six elements, differences between mean shifts were 0.32 V off, where 0.25 was allowed and predicting no change gives 0.44. That supports a large change's direction, and not its size. The other quantities are unchecked. No measured shift was compared for Ag. No measured shift was compared for C.", "limits": "There is no silicon channel, gate metal or fixed charge, and the layer was put at the interface by hand. The potentials have no explicit long-range electrostatics. PET-MAD's energies favour large dipoles more than r²SCAN's do, so it probably exaggerates differences between layers. The slab's free faces can set its gap. The melt's height is fixed by an assumed volume for each oxide, which the added thickness mostly repeats.", "note": "This is one small glass. Its step scatters from glass to glass by 0.6 to 1.2 V, depending on the layer, so only the mean of many is a prediction. A state's shares are as the DFT code divides it among the atoms, and another division would give other shares.", "zero_of_the_shifts": "The blank only adds HfO₂ to HfO₂, which should shift nothing, yet its vacuum step lies 0.26 ± 0.05 V from that of the stack with no layer, for an unknown cause. So the zero of these shifts is unsure by about that much, and those from the blank were mostly more negative than the measured ones.", "threshold_shift_of_all_cells_V": {"mean": -0.906, "standard_error": 0.093, "cells": 125, "mean_from_the_stack_with_no_layer": -0.631}, "r2SCAN": {"vacuum_step_hafnia_less_silica_eV": 0.993, "slab_gap_eV": 1.484, "highest_filled_state_shares": {"O": 0.42, "Si": 0.0, "Hf": 0.05, "Ag": 0.54, "C": 0.0}, "lowest_empty_state_shares": {"O": 0.36, "Si": 0.01, "Hf": 0.04, "Ag": 0.59, "C": 0.01}, "threshold_shift_V": -2.619, "largest_force_left_eV_per_angstrom": 0.931, "dopants": {"Ag": {"effective_coordination_number": 3.22, "oxygen_bond_angstrom": 2.351, "share_of_its_oxygens_on_Si": 0.24, "share_of_its_oxygens_on_Hf": 0.88}, "C": {"effective_coordination_number": 2.96, "oxygen_bond_angstrom": 1.275, "share_of_its_oxygens_on_Si": 0.5, "share_of_its_oxygens_on_Hf": 0.33}}, "Si_O_Si_bridges": 42, "oxygens_on_one_Si": 12, "O_O_bonds": 0}, "structure_from_the_learned_potentials": {"cell_angstrom": [10.5, 10.5, 29.0], "elements": "O Si O O O O O O O O O O O Si Si Si O O Si Si O O O O Si Si O Si Si O Si O Si O O O O Si O Si Si O O O Si O O O O O Si O O O O O O O Si O Si O Si O O Si Si Si Si O O O O Hf O O O Hf O O O Hf O O Hf O O Hf Hf O O Hf O O O O Hf O O O O Hf Hf O Hf O Hf Hf O Hf O O O Hf O O Hf O O Hf O O O Hf Hf O Hf O O O O Hf Hf O O Hf O O O O O Hf O O Ag Ag Ag Ag C O C O Ag O O O O O Ag", "tags": "100110001110111100110010000011100110110001111101011010011110000111001100121121222111221122211111122121222221211212221121221121112212211221112221111111111111111", "positions_angstrom": [[0.461, 0.497, 9.783], [8.002, 7.991, 6.111], [7.133, 3.147, 7.482], [7.834, 6.548, 9.556], [2.58, 6.782, 10.817], [8.863, 3.274, 5.574], [6.727, 7.056, 5.724], [1.797, 2.548, 8.561], [8.863, 7.868, 12.939], [4.106, 5.09, 13.029], [3.822, 9.037, 10.717], [3.029, 1.208, 6.647], [9.556, 10.226, 11.969], [5.881, 8.116, 16.881], [8.703, 3.812, 13.386], [2.786, 8.164, 11.621], [7.755, 9.486, 5.449], [6.931, 1.698, 5.225], [3.702, 3.886, 12.094], [0.548, 10.388, 11.295], [6.109, 5.636, 7.857], [7.339, 0.576, 7.585], [2.281, 3.233, 12.711], [2.779, 5.827, 8.463], [5.842, 5.8, 6.27], [6.678, 1.872, 8.352], [9.803, 2.257, 8.03], [6.895, 0.259, 6.027], [4.836, 9.198, 9.528], [8.929, 5.335, 12.874], [8.541, 6.569, 13.887], [10.271, 7.116, 8.242], [10.006, 3.238, 6.711], [1.196, 1.009, 12.305], [7.618, 3.154, 12.335], [5.298, 10.439, 6.029], [5.053, 5.88, 10.14], [6.493, 2.441, 11.482], [10.113, 4.796, 7.157], [2.876, 5.554, 6.863], [8.895, 7.682, 8.9], [6.916, 2.285, 9.918], [3.568, 10.012, 19.527], [4.974, 2.836, 11.83], [8.746, 8.859, 11.728], [10.154, 3.027, 13.199], [8.03, 8.326, 7.696], [3.179, 4.243, 10.591], [1.516, 6.285, 6.278], [7.07, 6.436, 14.507], [0.846, 2.627, 12.194], [4.183, 9.732, 8.195], [6.72, 0.808, 12.025], [0.881, 2.665, 6.062], [4.234, 6.1, 6.139], [9.245, 8.528, 10.223], [3.399, 7.976, 13.065], [1.386, 9.03, 11.504], [3.412, 5.699, 9.955], [3.01, 3.944, 6.669], [10.464, 6.344, 6.818], [6.355, 4.455, 5.455], [4.367, 0.51, 7.232], [4.733, 7.917, 15.809], [0.33, 2.896, 10.663], [6.243, 6.474, 9.208], [2.219, 2.569, 6.981], [7.271, 3.165, 5.869], [0.42, 2.06, 9.249], [5.794, 8.026, 9.105], [9.401, 7.14, 5.812], [5.075, 1.674, 8.135], [1.997, 7.42, 17.838], [9.187, 10.115, 23.347], [8.978, 4.848, 17.723], [9.129, 2.235, 17.98], [5.686, 8.652, 21.954], [9.23, 5.992, 19.546], [2.186, 0.874, 21.767], [2.187, 3.4, 21.955], [7.437, 0.908, 23.723], [0.724, 6.917, 16.404], [7.15, 9.075, 16.53], [6.576, 6.658, 17.4], [7.436, 7.533, 22.243], [3.935, 6.159, 23.715], [7.085, 9.177, 11.574], [2.191, 1.07, 19.634], [2.187, 10.117, 23.348], [3.938, 8.967, 23.775], [9.185, 0.869, 21.764], [5.453, 0.204, 19.682], [5.672, 1.452, 18.188], [7.366, 2.201, 20.159], [1.052, 9.984, 19.438], [7.584, 7.405, 20.04], [5.935, 3.333, 19.15], [3.937, 0.909, 23.718], [2.187, 8.65, 21.956], [9.306, 10.176, 18.102], [5.687, 6.126, 21.762], [2.116, 8.279, 19.546], [3.936, 2.284, 22.248], [9.186, 3.395, 21.959], [5.687, 4.868, 23.344], [7.434, 3.719, 23.773], [3.935, 7.535, 22.245], [0.152, 3.51, 18.072], [7.436, 8.967, 23.77], [7.769, 5.303, 16.26], [5.817, 10.408, 10.223], [0.438, 3.716, 23.773], [0.254, 4.692, 19.636], [5.688, 10.118, 23.347], [9.188, 8.646, 21.955], [0.434, 6.157, 23.723], [9.03, 1.027, 19.574], [3.927, 7.365, 20.173], [9.19, 6.118, 21.762], [8.05, 8.724, 18.364], [2.181, 6.123, 21.765], [3.937, 3.718, 23.773], [4.962, 5.038, 15.693], [3.99, 6.596, 14.466], [0.436, 7.53, 22.249], [0.926, 4.74, 16.726], [5.712, 6.487, 19.521], [7.152, 4.924, 19.596], [0.437, 8.966, 23.775], [7.436, 6.16, 23.715], [4.117, 2.083, 20.113], [2.186, 4.867, 23.346], [7.435, 2.282, 22.249], [0.412, 7.368, 20.206], [4.933, 2.807, 15.485], [0.437, 2.281, 22.247], [5.686, 3.401, 21.953], [9.475, 7.323, 17.996], [7.421, 10.115, 19.778], [0.356, 2.023, 20.109], [5.689, 0.875, 21.766], [9.187, 4.866, 23.347], [0.434, 0.906, 23.719], [1.676, 1.986, 17.866], [7.472, 1.076, 16.833], [1.172, 10.152, 14.238], [3.283, 2.158, 16.603], [0.794, 10.388, 17.002], [5.332, 3.877, 16.02], [8.188, 3.782, 14.897], [6.535, 10.301, 11.28], [0.653, 8.717, 15.625], [2.469, 5.003, 19.662], [5.633, 8.599, 18.464], [4.608, 4.832, 19.115], [6.296, 3.828, 16.969], [9.413, 6.383, 15.263], [2.218, 6.379, 15.081], [1.877, 3.99, 14.944]]}, "structure_after_r2SCAN": {"cell_angstrom": [10.5, 10.5, 29.0], "elements": "O Si O O O O O O O O O O O Si Si Si O O Si Si O O O O Si Si O Si Si O Si O Si O O O O Si O Si Si O O O Si O O O O O Si O O O O O O O Si O Si O Si O O Si Si Si Si O O O O Hf O O O Hf O O O Hf O O Hf O O Hf Hf O O Hf O O O O Hf O O O O Hf Hf O Hf O Hf Hf O Hf O O O Hf O O Hf O O Hf O O O Hf Hf O Hf O O O O Hf Hf O O Hf O O O O O Hf O O Ag Ag Ag Ag C O C O Ag O O O O O Ag", "tags": "100110001110111100110010000011100110110001111101011010011110000111001100121121222111221122211111122121222221211212221121221121112212211221112221111111111111111", "positions_angstrom": [[0.421, 0.481, 9.781], [8.002, 7.991, 6.111], [7.133, 3.147, 7.482], [7.836, 6.546, 9.543], [2.408, 6.515, 10.948], [8.863, 3.274, 5.574], [6.727, 7.056, 5.724], [1.797, 2.548, 8.561], [8.757, 7.787, 12.809], [4.197, 5.051, 12.825], [3.574, 8.696, 10.404], [3.029, 1.208, 6.647], [9.537, 10.213, 11.975], [5.824, 8.064, 16.531], [8.797, 3.726, 13.267], [2.633, 8.02, 11.539], [7.755, 9.486, 5.449], [6.931, 1.698, 5.225], [3.781, 3.785, 11.983], [0.543, 10.372, 11.319], [6.109, 5.636, 7.857], [7.339, 0.576, 7.585], [2.382, 3.187, 12.576], [2.779, 5.827, 8.463], [5.842, 5.8, 6.27], [6.678, 1.872, 8.352], [9.803, 2.257, 8.03], [6.895, 0.259, 6.027], [4.779, 9.119, 9.51], [8.879, 5.241, 12.672], [8.407, 6.447, 13.67], [10.271, 7.116, 8.242], [10.006, 3.238, 6.711], [1.261, 0.986, 12.206], [7.762, 2.989, 12.222], [5.298, 10.439, 6.029], [4.997, 6.026, 10.117], [6.553, 2.318, 11.488], [10.113, 4.796, 7.157], [2.876, 5.554, 6.863], [8.895, 7.682, 8.9], [6.948, 2.13, 9.917], [3.559, 9.9, 19.193], [5.05, 2.727, 11.826], [8.735, 8.862, 11.68], [10.275, 3.021, 13.172], [8.03, 8.326, 7.696], [3.375, 4.092, 10.424], [1.516, 6.285, 6.278], [6.92, 6.244, 14.229], [0.93, 2.581, 12.146], [4.183, 9.732, 8.195], [6.713, 0.706, 12.063], [0.881, 2.665, 6.062], [4.234, 6.1, 6.139], [9.237, 8.578, 10.166], [3.491, 8.004, 12.89], [1.289, 8.944, 11.47], [3.383, 5.643, 9.966], [3.01, 3.944, 6.669], [10.464, 6.344, 6.818], [6.355, 4.455, 5.455], [4.367, 0.51, 7.232], [4.599, 7.93, 15.515], [0.338, 2.917, 10.635], [6.242, 6.514, 9.198], [2.219, 2.569, 6.981], [7.271, 3.165, 5.869], [0.42, 2.042, 9.261], [5.873, 8.088, 9.04], [9.401, 7.14, 5.812], [5.075, 1.674, 8.135], [1.944, 7.357, 17.429], [9.152, 10.0, 22.928], [8.91, 4.687, 17.476], [9.133, 2.107, 17.571], [5.652, 8.536, 21.535], [9.257, 5.902, 19.21], [2.152, 0.759, 21.348], [2.153, 3.284, 21.536], [7.403, 0.793, 23.304], [0.625, 6.827, 16.062], [7.125, 8.926, 16.104], [6.425, 6.568, 17.034], [7.401, 7.418, 21.824], [3.901, 6.044, 23.296], [7.06, 9.115, 11.468], [2.166, 0.965, 19.222], [2.153, 10.001, 22.929], [3.903, 8.852, 23.356], [9.15, 0.754, 21.345], [5.469, 0.043, 19.277], [5.618, 1.263, 17.705], [7.286, 2.03, 19.708], [1.045, 9.884, 19.006], [7.551, 7.267, 19.61], [5.803, 3.173, 18.785], [3.903, 0.794, 23.3], [2.153, 8.534, 21.537], [9.315, 10.05, 17.666], [5.653, 6.01, 21.343], [2.113, 8.18, 19.157], [3.902, 2.169, 21.829], [9.152, 3.279, 21.54], [5.652, 4.753, 22.925], [7.399, 3.604, 23.355], [3.901, 7.42, 21.826], [0.14, 3.389, 17.709], [7.401, 8.852, 23.351], [7.711, 5.172, 16.06], [5.52, 10.334, 10.434], [0.404, 3.601, 23.355], [0.255, 4.575, 19.285], [5.653, 10.002, 22.928], [9.154, 8.531, 21.537], [0.4, 6.042, 23.305], [9.013, 0.893, 19.16], [3.903, 7.254, 19.753], [9.156, 6.003, 21.344], [8.051, 8.624, 17.944], [2.147, 6.008, 21.346], [3.903, 3.603, 23.354], [4.674, 4.997, 15.542], [3.917, 6.443, 14.287], [0.402, 7.414, 21.83], [0.8, 4.662, 16.348], [5.658, 6.327, 19.142], [7.01, 4.753, 19.202], [0.403, 8.85, 23.356], [7.402, 6.045, 23.296], [4.127, 1.981, 19.667], [2.152, 4.752, 22.928], [7.401, 2.166, 21.83], [0.373, 7.27, 19.775], [4.56, 2.809, 15.221], [0.403, 2.166, 21.829], [5.652, 3.286, 21.534], [9.42, 7.165, 17.594], [7.442, 9.978, 19.377], [0.334, 1.917, 19.682], [5.655, 0.76, 21.347], [9.152, 4.751, 22.928], [0.4, 0.791, 23.3], [1.683, 1.864, 17.413], [7.501, 1.102, 16.336], [2.663, 9.317, 14.676], [3.61, 1.009, 16.495], [0.865, 10.45, 16.479], [5.068, 3.821, 15.762], [8.189, 3.653, 14.74], [6.439, 10.217, 11.326], [0.423, 8.688, 15.384], [2.418, 4.839, 19.236], [5.617, 8.61, 18.079], [4.513, 4.704, 18.704], [6.11, 3.726, 16.593], [9.261, 6.284, 15.039], [2.076, 6.366, 14.656], [2.339, 3.59, 15.228]]}, "run_times": ["melt and quench of 2 cells with the learned potential PET-MAD, 64 runs (159 atoms): 2,135 to 7,452 s each on 4 vCPUs (AMD EPYC, Intel Xeon).", "r²SCAN relaxation, 126 runs (159 atoms): 114 to 886 s each on 16 vCPUs (AMD EPYC, Intel Xeon).", "HSE06 single point, 4 runs (159 atoms): 567 to 666 s each on 16 vCPUs (AMD EPYC, Intel Xeon)."]}